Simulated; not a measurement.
{"formula": "Mn2ZrF8", "space_group": "I-4", "property": "electronic permittivity and Born charges", "method": {"name": "HSE06 perturbation theory, with the ions held, on the structure from r²SCAN+U (U = 1.7 eV on Mn), in its magnetic order", "program": "dft", "known_error": "In our tests of HSE06 on 15 magnetic insulators, beside four in which it gave no value or didn't finish, the electronic permittivity was typically 6% from the measured one, and no crystal's mean error was much over 10%, except in two compounds of Eu, whose values were 20 and 51% too high."}, "notes": ["The indices and the reflectance, at normal incidence, hold well below the gap and above the vibrations, and the polarisability is by Clausius and Mossotti's relation. A single permittivity is a mean over directions, and the single index and the reflectance follow from the mean electronic permittivity. The principal indices are listed lowest first, and the birefringence is their spread.", "Tensors have x along a and y in the plane of a and b, and a Born tensor is that of the atom at its site's listed position, with a row for each direction of the field. An element's sites are numbered in the structure's order.", "The structure's stability wasn't tested in HSE06.", "The remaining notes are on the crystal's structure and ground state.", "In our tests on five chlorides and bromides, the gap in r²SCAN with a U was up to 1.5 eV too narrow. We have tested no fluoride, whose gap may be several eV too narrow.", "r²SCAN+U can choose the wrong magnetic order, or give one to a crystal that really has none."], "values": {"electronic_permittivity": 2.44, "refractive_index": 1.56, "principal_refractive_indices": [1.56, 1.56, 1.566], "birefringence": 0.006, "reflectance_below_the_gap": 0.048, "electronic_polarisability_Å3_per_formula_unit": 10.5, "electronic_permittivity_tensor": [[2.44, 0, 0], [0, 2.44, 0], [0, 0, 2.45]], "born_charges_e": [{"site": "Mn", "mean": 2.5, "tensor": [[2.47, 0.04, 0], [0.06, 2.47, 0], [0, 0, 2.54]]}, {"site": "Zr", "mean": 4.77, "tensor": [[4.8, 0.02, 0], [-0.02, 4.8, 0], [0, 0, 4.7]]}, {"site": "F1", "mean": -1.21, "tensor": [[-1.09, -0.42, -0.14], [-0.42, -1.09, -0.15], [-0.11, -0.11, -1.45]]}, {"site": "F2", "mean": -1.23, "tensor": [[-1.36, 0.68, 0.43], [0.68, -1.33, -0.43], [0.39, -0.39, -1.0]]}]}, "structure": {"cell": {"a": 4.996, "c": 10.87}, "sites": [["Mn", "4e", 0, 0, 0.3229], ["Zr", "2a", 0, 0, 0], ["F", "8g", 0.182, 0.189, 0.1682], ["F", "8g", 0.2241, 0.7627, 0.5612]], "relaxed_in": "r²SCAN+U (U = 1.7 eV on Mn)", "starting_structure": "a calculated one from the Open Quantum Materials Database"}, "ground_state": {"method": "r²SCAN+U", "program": "dft", "energy_above_hull_meV_per_atom": 0, "magnetic_order": "antiferromagnetic"}, "notes_on_the_results": {"notes": ["The remaining notes are on the crystal's structure and ground state.", "The crystal's structure is within 0.1 Å of space group I-42m."]}, "run_times": {"this_property": ["HSE06 single point (22 atoms, 8 k-points, spin-polarised): 14 s on 16 vCPUs (Intel Xeon).", "HSE06 DFPT permittivity and Born charges with their ground state (22 atoms, 8 k-points, further k-points of its own for the field's response, spin-polarised): 5.3 min on 16 vCPUs (Intel Xeon).", "Together these used 89 vCPU-minutes."]}}